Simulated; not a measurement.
{"formula": "La2Ti2O7", "space_group": "Cmc2_1", "property": "surface energy and band edges", "of": {"face": "(1 1 0)", "termination": "O, with Ti at 0.19 Å and O at 0.31 Å beneath it as cut"}, "method": {"name": "r²SCAN on a slab, with HSE06 for the band edges that are marked so", "program": "dft", "known_error": "In our tests on ten faces, ionisation energies were on average 0.4 eV off in HSE06 and 0.8 in r²SCAN, and up to 1.1 and 1.7 too low (MgO), and seven faces' affinities 0.3 and 0.4 eV off on average, and up to 0.9 and 1.2; the surface energy is untested."}, "notes": ["The cut parts a slightly buckled plane of atoms, and a face that ends in the whole plane can have very different values.", "The cut breaks 19.4 La–O (2.42 to 3.08 Å) and 8.3 Ti–O (1.98 to 2.27 Å) bonds per nm², for the two new faces together.", "The slab is bare and stoichiometric. A learned potential (PET-OMat) chose its cut and starting positions, from which r²SCAN relaxed it, with its middle held. A reconstruction may have been missed.", "The remaining notes are on the crystal's structure and ground state.", "A real form can lie above another if it is made at high pressure or temperature. DFT can also misrank two forms, as r²SCAN puts rutile above anatase, and hcp Co above bcc.", "In a wide-gap oxide of Ti, V, Nb, Ta, Mo or W, the gap in r²SCAN is typically 0 to 15% below the measured edge of absorption, by our tests."], "caution": "Some of these results are doubtful; see the notes after them.", "values": {"surface_energy_J_per_m2": 1.07, "ionisation_energy_eV": 6.18, "electron_affinity_eV": 2.9, "ionisation_energy_hse06_eV": 6.84, "electron_affinity_hse06_eV": 2.41, "gap_at_face_eV": 3.28, "tensile_surface_stress_averaged_over_directions_N_per_m": 1.4, "outer_atoms_move_out_from_slab_middle_A": {"O": 0.09}}, "structure": {"cell": {"a": 3.909, "b": 25.591, "c": 5.581}, "sites": [["La", "4a", 0, 0.0525, 0], ["La", "4a", 0, 0.2022, 0.4169], ["Ti", "4a", 0, 0.337, 0.458], ["Ti", "4a", 0, 0.4392, 0.9972], ["O", "4a", 0, 0.0497, 0.527], ["O", "4a", 0, 0.1536, 0.9998], ["O", "4a", 0, 0.2805, 0.6734], ["O", "4a", 0, 0.2975, 0.1935], ["O", "4a", 0, 0.383, 0.8089], ["O", "4a", 0, 0.4077, 0.3166], ["O", "4a", 0, 0.4889, 0.7369]], "relaxed_in": "r²SCAN", "starting_structure": "a measured one from the Crystallography Open Database", "slab": {"atoms": 110, "thickness_A": 19.3, "surface_cell": {"a": 5.58, "b": 12.94, "gamma": 90.0}}}, "ground_state": {"method": "r²SCAN", "program": "dft", "energy_above_hull_meV_per_atom": 7, "magnetic_order": "none"}, "notes_on_the_results": {"notes": ["Relaxing moves O atoms by up to 1.1 Å, so the values are of a face that has rearranged, and may no longer end as it was cut.", "The remaining notes are on the crystal's structure and ground state.", "The crystal lies 7 meV per atom above another structure of this formula, a measured one (COD 1001022) in space group P2_1."]}, "run_times": {"this_property": ["The learned potential PET-OMat, first guess at the structure, which DFT may not use (22 atoms): 11 s on 4 vCPUs (AMD EPYC).", "The learned potential PET-OMat, screening and relaxations of candidate slabs, 4 runs: from 8 s (at most 128 atoms) to 9.6 min (at most 128 atoms, 13 faces) on 16 vCPUs (AMD EPYC), summing to 14 min.", "r²SCAN relaxation in a fixed cell, 6 runs (cell with vacuum): from 13 s (22 atoms, 15 k-points, 7 steps) to 4.3 min (198 atoms, 3 k-points, 8 steps) on 16 vCPUs (AMD EPYC), summing to 10 min.", "r²SCAN single point, 5 runs (22 atoms): from 17 s (12 k-points, cell with vacuum) to 29 s (52 k-points) on 4 vCPUs (AMD EPYC), summing to 2.1 min.", "r²SCAN single point, 7 runs (cell with vacuum): from 17 s (66 atoms, 3 k-points) to 2.3 min (198 atoms, 4 k-points) on 16 vCPUs (AMD EPYC), summing to 6.6 min.", "r²SCAN single point with band energies, 3 runs (cell with vacuum): from 48 s (44 atoms, 24 k-points, bands at 33 k-points) to 5.7 min (198 atoms, 4 k-points, bands at 13 k-points) on 16 vCPUs (AMD EPYC), summing to 9.4 min.", "r²SCAN single point with band energies (22 atoms, 36 k-points, bands at 1 k-point): 16 s on 4 vCPUs (AMD EPYC).", "HSE06 single point with band energies (22 atoms, 36 k-points, bands at 2 k-points): 43 s on 16 vCPUs (AMD EPYC).", "HSE06 single point, 2 runs (cell with vacuum): 2.9 min (22 atoms, 12 k-points) and 40 min (66 atoms, 3 k-points) on 16 vCPUs (AMD EPYC).", "HSE06 single point (132 atoms, 3 k-points, cell with vacuum): 82 min on 32 vCPUs (Intel Xeon).", "Together these used 66 vCPU-hours.", "These runs were for 3 cuts of its faces together."]}}